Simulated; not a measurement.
{"material": "Si₀.₀₆₂₅Ge₀.₉₃₇₅/Si on Si(110)", "family": "junctions of silicon, germanium and tin", "design": {"substrate": "Si", "face": "110", "first": "Si0.0625Ge0.9375", "second": "Si"}, "junction": "Si₀.₀₆₂₅Ge₀.₉₃₇₅/Si on Si(110)", "substrate": "Si", "face": "110", "method": "VASP. Each layer is strained to the substrate's lattice and relaxed in r²SCAN+rVV10. Its band edges are HSE06's, plus the shift that spin–orbit coupling gives the valence edge in r²SCAN. A superlattice of the two, relaxed in r²SCAN, lines them up. An alloy's conduction edge is the centre of its lowest unfolded valley. Its valence edge comes from the centre of its cell's three top levels, split again by the standard three-band formula, with its parents' calculated splitting under this strain and the cell's own strength of spin–orbit coupling.", "check_against_measurements": {"summary": "Against 19 measured junctions on (001), the barrier for holes missed by 0.10 eV on average, which passed narrowly. Most were measured by only one laboratory each, 17 have pure silicon as one side, and only three differ in tin, by up to 10%. The four barriers for electrons all join silicon to alloys with at most 35% germanium, so those in germanium-rich or tin alloys are unchecked, as are junctions of germanium with its tin alloys, the (110) face and the gaps.", "properties": {"barrier for holes": {"bar": "met", "least_change_taken_as_resolved": "0.2 eV"}, "barrier for electrons": {"bar": "missed, with only four measured junctions against the six needed, though those were 0.05 eV off on average", "least_change_taken_as_resolved": "0.2 eV"}}}, "limits": "The atoms are at rest and the interfaces abrupt. Each layer is taken as coherent and uniform, whether or not it could be grown so. This method's gaps are mostly too small, by up to about 0.3 eV in cubic III–V compounds, 0.5 in cubic II–VI ones and 0.9 in ZnO, so it can close a narrow gap that is really open. Against the centre of the top levels in cells of 256 atoms, in r²SCAN without spin–orbit coupling, an alloy's valence edge was mostly within 0.04 eV, but up to 0.12 too low in alloys of very unlike anions, whose highest, partly localised level lay up to 0.18 above it. The small cell also mixes the valleys, so the conduction edge can lie 0.3 eV above the cell's lowest level, and is then uncertain by about 0.1.", "definition": "A barrier is the step in energy that a carrier meets in passing from the first layer into the second, as the mean of the superlattice's two interfaces. For electrons it is the second layer's conduction edge less the first's, and for holes the first layer's valence edge less the second's.", "barriers_eV": {"HSE06": {"electrons": -0.139, "holes": 0.955}, "HSE06 with spin–orbit coupling": {"electrons": -0.139, "holes": 1.005}}, "alignment_as_calculated": "of type II, with electrons in the second layer and holes in the first, whose edges lie 0.12 eV apart (within the method's error of touching), though its smaller barrier is near enough to zero for the method's error to change the type", "first_layer": {"material": "Si0.0625Ge0.9375", "cell": "one special quasirandom structure of 32 atoms", "unstrained_a_by_Vegards_law_A": 5.637, "mean_strain_in_plane_percent": -3.64, "strain_along_growth_axis_percent": 1.94, "mean_tensile_stress_in_plane_GPa": -7.1, "mean_bond_lengths_A": {"Ge–Ge": 2.404, "Si–Ge": 2.366}, "band_gap_eV": {"HSE06": 0.322, "HSE06 with spin–orbit coupling": 0.257}, "HSE06_valleys_above_conduction_edge_eV": {"X": [0.71, 0.7, 0.0], "Δ": [0.54, 0.54, 0.04], "L": [0.92, 0.92, 0.18, 0.18], "Γ": [0.9]}, "splitting_of_top_two_valence_bands_from_its_parents_under_this_strain_eV": 0.153, "small_cells_own_highest_level_above_the_valence_edge_eV": 0.012, "structure_before_relaxing": {"cell_A": [[7.682, 0.0, 0.0], [0.0, 10.864, 0.0], [0.0, 0.0, 8.151]], "symbols": ["Ge", "Si", "Ge", "Ge", "Ge", "Ge", "Ge", "Ge", "Ge", "Ge", "Ge", "Ge", "Ge", "Ge", "Ge", "Si", "Ge", "Ge", "Ge", "Ge", "Ge", "Ge", "Ge", "Ge", "Ge", "Ge", "Ge", "Ge", "Ge", "Ge", "Ge", "Ge"], "positions_A": [[0.0, 0.0, 1.019], [0.0, 1.358, 3.057], [1.92, 2.716, 3.057], [1.92, 4.074, 1.019], [0.0, 0.0, 5.094], [0.0, 1.358, 7.132], [1.92, 2.716, 7.132], [1.92, 4.074, 5.094], [0.0, 5.432, 1.019], [0.0, 6.79, 3.057], [1.92, 8.148, 3.057], [1.92, 9.506, 1.019], [0.0, 5.432, 5.094], [0.0, 6.79, 7.132], [1.92, 8.148, 7.132], [1.92, 9.506, 5.094], [3.841, 0.0, 1.019], [3.841, 1.358, 3.057], [5.762, 2.716, 3.057], [5.762, 4.074, 1.019], [3.841, 0.0, 5.094], [3.841, 1.358, 7.132], [5.762, 2.716, 7.132], [5.762, 4.074, 5.094], [3.841, 5.432, 1.019], [3.841, 6.79, 3.057], [5.762, 8.148, 3.057], [5.762, 9.506, 1.019], [3.841, 5.432, 5.094], [3.841, 6.79, 7.132], [5.762, 8.148, 7.132], [5.762, 9.506, 5.094]]}, "structure_after_relaxing": {"cell_A": [[7.682, 0.0, 0.0], [0.0, 10.864, 0.0], [0.0, 0.0, 8.127]], "symbols": ["Ge", "Si", "Ge", "Ge", "Ge", "Ge", "Ge", "Ge", "Ge", "Ge", "Ge", "Ge", "Ge", "Ge", "Ge", "Si", "Ge", "Ge", "Ge", "Ge", "Ge", "Ge", "Ge", "Ge", "Ge", "Ge", "Ge", "Ge", "Ge", "Ge", "Ge", "Ge"], "positions_A": [[0.001, 0.046, 1.044], [0.004, 1.334, 3.051], [1.896, 2.717, 3.047], [1.917, 4.044, 1.02], [0.025, 0.025, 5.05], [0.003, 1.326, 7.107], [1.919, 2.738, 7.111], [1.917, 4.044, 5.075], [0.005, 5.461, 1.016], [0.006, 6.772, 3.052], [1.921, 8.194, 3.077], [1.915, 9.486, 1.02], [-0.0, 5.454, 5.079], [0.006, 6.772, 7.107], [1.916, 8.201, 7.082], [1.914, 9.495, 5.075], [3.84, 0.022, 1.016], [3.838, 1.328, 3.051], [5.786, 2.711, 3.05], [5.765, 4.047, 1.02], [3.816, 0.0, 5.079], [3.838, 1.328, 7.107], [5.763, 2.733, 7.108], [5.765, 4.043, 5.075], [3.836, 5.456, 1.019], [3.835, 6.771, 3.052], [5.761, 8.17, 3.048], [5.767, 9.489, 1.02], [3.841, 5.449, 5.076], [3.835, 6.775, 7.106], [5.766, 8.176, 7.111], [5.767, 9.488, 5.075]]}}, "second_layer": {"material": "Si", "cell": "four atoms", "unstrained_a_by_Vegards_law_A": 5.432, "mean_strain_in_plane_percent": 0.0, "strain_along_growth_axis_percent": -0.0, "mean_tensile_stress_in_plane_GPa": 0.0, "mean_bond_lengths_A": {"Si–Si": 2.352}, "band_gap_eV": {"HSE06": 1.138, "HSE06 with spin–orbit coupling": 1.123}, "HSE06_valleys_above_conduction_edge_eV": {"Δ": [-0.0, -0.0, 0.0], "X": [0.15, 0.15, 0.15], "L": [1.1, 1.1, 1.1, 1.1], "Γ": [2.18]}, "r2SCAN_splitting_of_top_two_valence_bands_eV": 0.0, "structure_before_relaxing": {"cell_A": [[3.841, 0.0, 0.0], [0.0, 5.432, 0.0], [0.0, 0.0, 3.841]], "symbols": ["Si", "Si", "Si", "Si"], "positions_A": [[0.0, 0.0, 0.96], [0.0, 1.358, 2.881], [1.92, 2.716, 2.881], [1.92, 4.074, 0.96]]}, "structure_after_relaxing": {"cell_A": [[3.841, 0.0, 0.0], [0.0, 5.432, 0.0], [0.0, 0.0, 3.841]], "symbols": ["Si", "Si", "Si", "Si"], "positions_A": [[0.0, 0.0, 0.96], [0.0, 1.358, 2.881], [1.92, 2.716, 2.881], [1.92, 4.074, 0.96]]}}, "superlattice_before_relaxing": {"cell_A": [[7.682, 0.0, 0.0], [0.0, 10.864, 0.0], [0.0, 0.0, 31.617]], "symbols": ["Ge", "Si", "Ge", "Ge", "Ge", "Ge", "Ge", "Ge", "Ge", "Ge", "Ge", "Ge", "Ge", "Ge", "Ge", "Si", "Ge", "Ge", "Ge", "Ge", "Ge", "Ge", "Ge", "Ge", "Ge", "Ge", "Ge", "Ge", "Ge", "Ge", "Ge", "Ge", "Ge", "Si", "Ge", "Ge", "Ge", "Ge", "Ge", "Ge", "Ge", "Ge", "Ge", "Ge", "Ge", "Ge", "Ge", "Si", "Ge", "Ge", "Ge", "Ge", "Ge", "Ge", "Ge", "Ge", "Ge", "Ge", "Ge", "Ge", "Ge", "Ge", "Ge", "Ge", "Si", "Si", "Si", "Si", "Si", "Si", "Si", "Si", "Si", "Si", "Si", "Si", "Si", "Si", "Si", "Si", "Si", "Si", "Si", "Si", "Si", "Si", "Si", "Si", "Si", "Si", "Si", "Si", "Si", "Si", "Si", "Si", "Si", "Si", "Si", "Si", "Si", "Si", "Si", "Si", "Si", "Si", "Si", "Si", "Si", "Si", "Si", "Si", "Si", "Si", "Si", "Si", "Si", "Si", "Si", "Si", "Si", "Si", "Si", "Si", "Si", "Si", "Si", "Si"], "positions_A": [[0.001, 0.046, 1.044], [0.004, 1.334, 3.051], [1.896, 2.717, 3.047], [1.917, 4.044, 1.02], [0.025, 0.025, 5.05], [0.003, 1.326, 7.107], [1.919, 2.738, 7.111], [1.917, 4.044, 5.075], [0.005, 5.461, 1.016], [0.006, 6.772, 3.052], [1.921, 8.194, 3.077], [1.915, 9.486, 1.02], [7.682, 5.454, 5.079], [0.006, 6.772, 7.107], [1.916, 8.201, 7.082], [1.914, 9.495, 5.075], [3.84, 0.022, 1.016], [3.838, 1.328, 3.051], [5.786, 2.711, 3.05], [5.765, 4.047, 1.02], [3.816, 0.0, 5.079], [3.838, 1.328, 7.107], [5.763, 2.733, 7.108], [5.765, 4.043, 5.075], [3.836, 5.456, 1.019], [3.835, 6.771, 3.052], [5.761, 8.17, 3.048], [5.767, 9.489, 1.02], [3.841, 5.449, 5.076], [3.835, 6.775, 7.106], [5.766, 8.176, 7.111], [5.767, 9.488, 5.075], [0.001, 0.046, 9.171], [0.004, 1.334, 11.177], [1.896, 2.717, 11.174], [1.917, 4.044, 9.146], [0.025, 0.025, 13.176], [0.003, 1.326, 15.233], [1.919, 2.738, 15.237], [1.917, 4.044, 13.202], [0.005, 5.461, 9.143], [0.006, 6.772, 11.178], [1.921, 8.194, 11.203], [1.915, 9.486, 9.147], [7.682, 5.454, 13.206], [0.006, 6.772, 15.233], [1.916, 8.201, 15.208], [1.914, 9.495, 13.202], [3.84, 0.022, 9.142], [3.838, 1.328, 11.178], [5.786, 2.711, 11.177], [5.765, 4.047, 9.147], [3.816, 0.0, 13.206], [3.838, 1.328, 15.233], [5.763, 2.733, 15.234], [5.765, 4.043, 13.201], [3.836, 5.456, 9.145], [3.835, 6.771, 11.178], [5.761, 8.17, 11.174], [5.767, 9.489, 9.146], [3.841, 5.449, 13.203], [3.835, 6.775, 15.233], [5.766, 8.176, 15.237], [5.767, 9.488, 13.202], [0.0, 0.0, 17.213], [0.0, 1.358, 19.134], [1.92, 2.716, 19.134], [1.92, 4.074, 17.213], [0.0, 0.0, 21.054], [0.0, 1.358, 22.975], [1.92, 2.716, 22.975], [1.92, 4.074, 21.054], [0.0, 0.0, 24.895], [0.0, 1.358, 26.816], [1.92, 2.716, 26.816], [1.92, 4.074, 24.895], [0.0, 0.0, 28.736], [0.0, 1.358, 30.657], [1.92, 2.716, 30.657], [1.92, 4.074, 28.736], [0.0, 5.432, 17.213], [0.0, 6.79, 19.134], [1.92, 8.148, 19.134], [1.92, 9.506, 17.213], [0.0, 5.432, 21.054], [0.0, 6.79, 22.975], [1.92, 8.148, 22.975], [1.92, 9.506, 21.054], [0.0, 5.432, 24.895], [0.0, 6.79, 26.816], [1.92, 8.148, 26.816], [1.92, 9.506, 24.895], [0.0, 5.432, 28.736], [0.0, 6.79, 30.657], [1.92, 8.148, 30.657], [1.92, 9.506, 28.736], [3.841, 0.0, 17.213], [3.841, 1.358, 19.134], [5.762, 2.716, 19.134], [5.762, 4.074, 17.213], [3.841, 0.0, 21.054], [3.841, 1.358, 22.975], [5.762, 2.716, 22.975], [5.762, 4.074, 21.054], [3.841, 0.0, 24.895], [3.841, 1.358, 26.816], [5.762, 2.716, 26.816], [5.762, 4.074, 24.895], [3.841, 0.0, 28.736], [3.841, 1.358, 30.657], [5.762, 2.716, 30.657], [5.762, 4.074, 28.736], [3.841, 5.432, 17.213], [3.841, 6.79, 19.134], [5.762, 8.148, 19.134], [5.762, 9.506, 17.213], [3.841, 5.432, 21.054], [3.841, 6.79, 22.975], [5.762, 8.148, 22.975], [5.762, 9.506, 21.054], [3.841, 5.432, 24.895], [3.841, 6.79, 26.816], [5.762, 8.148, 26.816], [5.762, 9.506, 24.895], [3.841, 5.432, 28.736], [3.841, 6.79, 30.657], [5.762, 8.148, 30.657], [5.762, 9.506, 28.736]]}, "superlattice_after_relaxing": {"cell_A": [[7.682, 0.0, 0.0], [0.0, 10.864, 0.0], [0.0, 0.0, 31.617]], "symbols": ["Ge", "Si", "Ge", "Ge", "Ge", "Ge", "Ge", "Ge", "Ge", "Ge", "Ge", "Ge", "Ge", "Ge", "Ge", "Si", "Ge", "Ge", "Ge", "Ge", "Ge", "Ge", "Ge", "Ge", "Ge", "Ge", "Ge", "Ge", "Ge", "Ge", "Ge", "Ge", "Ge", "Si", "Ge", "Ge", "Ge", "Ge", "Ge", "Ge", "Ge", "Ge", "Ge", "Ge", "Ge", "Ge", "Ge", "Si", "Ge", "Ge", "Ge", "Ge", "Ge", "Ge", "Ge", "Ge", "Ge", "Ge", "Ge", "Ge", "Ge", "Ge", "Ge", "Ge", "Si", "Si", "Si", "Si", "Si", "Si", "Si", "Si", "Si", "Si", "Si", "Si", "Si", "Si", "Si", "Si", "Si", "Si", "Si", "Si", "Si", "Si", "Si", "Si", "Si", "Si", "Si", "Si", "Si", "Si", "Si", "Si", "Si", "Si", "Si", "Si", "Si", "Si", "Si", "Si", "Si", "Si", "Si", "Si", "Si", "Si", "Si", "Si", "Si", "Si", "Si", "Si", "Si", "Si", "Si", "Si", "Si", "Si", "Si", "Si", "Si", "Si", "Si", "Si"], "positions_A": [[0.001, 0.06, 1.018], [0.004, 1.327, 3.041], [1.894, 2.719, 3.033], [1.916, 4.029, 0.987], [0.026, 0.026, 5.045], [0.003, 1.324, 7.105], [1.919, 2.739, 7.108], [1.917, 4.041, 5.067], [0.003, 5.47, 0.987], [0.006, 6.769, 3.038], [1.921, 8.2, 3.071], [1.914, 9.475, 1.0], [7.681, 5.455, 5.071], [0.006, 6.769, 7.104], [1.916, 8.202, 7.081], [1.914, 9.492, 5.073], [3.84, 0.036, 0.982], [3.837, 1.322, 3.037], [5.788, 2.71, 3.039], [5.766, 4.031, 0.996], [3.815, 0.001, 5.072], [3.838, 1.327, 7.104], [5.763, 2.734, 7.106], [5.765, 4.04, 5.068], [3.838, 5.462, 0.994], [3.834, 6.768, 3.04], [5.761, 8.174, 3.034], [5.768, 9.477, 0.988], [3.842, 5.449, 5.069], [3.835, 6.773, 7.104], [5.767, 8.177, 7.108], [5.767, 9.486, 5.068], [0.002, 0.047, 9.172], [0.004, 1.331, 11.18], [1.895, 2.718, 11.18], [1.917, 4.041, 9.148], [0.026, 0.03, 13.183], [0.004, 1.312, 15.256], [1.92, 2.752, 15.271], [1.917, 4.038, 13.216], [0.005, 5.461, 9.144], [0.006, 6.77, 11.185], [1.921, 8.195, 11.209], [1.915, 9.484, 9.149], [7.682, 5.457, 13.219], [0.006, 6.76, 15.264], [1.918, 8.213, 15.23], [1.914, 9.491, 13.21], [3.84, 0.023, 9.144], [3.837, 1.326, 11.184], [5.788, 2.711, 11.182], [5.765, 4.045, 9.148], [3.815, 0.003, 13.219], [3.837, 1.313, 15.266], [5.762, 2.743, 15.264], [5.766, 4.036, 13.214], [3.836, 5.456, 9.146], [3.835, 6.768, 11.184], [5.761, 8.171, 11.18], [5.767, 9.487, 9.148], [3.842, 5.449, 13.213], [3.835, 6.762, 15.255], [5.764, 8.187, 15.265], [5.768, 9.485, 13.213], [0.001, -0.015, 17.237], [-0.001, 1.364, 19.137], [1.921, 2.714, 19.143], [1.921, 4.09, 17.243], [-0.0, 0.001, 21.055], [0.0, 1.359, 22.976], [1.92, 2.716, 22.976], [1.92, 4.076, 21.058], [-0.0, 0.001, 24.897], [-0.0, 1.359, 26.818], [1.921, 2.716, 26.814], [1.92, 4.075, 24.895], [-0.0, -0.004, 28.736], [-0.001, 1.373, 30.638], [1.92, 2.702, 30.625], [1.921, 4.08, 28.728], [0.002, 5.422, 17.239], [-0.0, 6.794, 19.142], [1.92, 8.143, 19.135], [1.921, 9.518, 17.232], [0.0, 5.432, 21.058], [0.0, 6.791, 22.976], [1.92, 8.149, 22.974], [1.92, 9.508, 21.052], [0.0, 5.432, 24.895], [0.0, 6.792, 26.813], [1.92, 8.149, 26.816], [1.92, 9.507, 24.895], [0.0, 5.429, 28.728], [-0.0, 6.803, 30.629], [1.918, 8.136, 30.639], [1.921, 9.51, 28.734], [3.84, -0.015, 17.244], [3.842, 1.364, 19.142], [5.761, 2.717, 19.139], [5.761, 4.091, 17.234], [3.841, -0.0, 21.057], [3.841, 1.359, 22.976], [5.761, 2.716, 22.976], [5.761, 4.076, 21.057], [3.841, -0.0, 24.895], [3.841, 1.359, 26.813], [5.761, 2.716, 26.814], [5.762, 4.075, 24.895], [3.841, -0.003, 28.728], [3.842, 1.374, 30.627], [5.762, 2.705, 30.63], [5.761, 4.08, 28.729], [3.839, 5.425, 17.235], [3.841, 6.794, 19.141], [5.762, 8.144, 19.142], [5.761, 9.519, 17.242], [3.841, 5.432, 21.057], [3.841, 6.791, 22.976], [5.762, 8.148, 22.976], [5.762, 9.508, 21.057], [3.841, 5.432, 24.895], [3.841, 6.793, 26.814], [5.762, 8.148, 26.813], [5.762, 9.507, 24.895], [3.841, 5.432, 28.731], [3.841, 6.804, 30.637], [5.764, 8.137, 30.632], [5.761, 9.509, 28.73]]}, "run_times": ["r²SCAN+rVV10 relaxation of a strained layer in VASP, 2 runs (4 to 32 atoms): 40 to 1,723 s each on 16 vCPUs (AMD EPYC, Intel Xeon).", "r²SCAN and HSE06 levels of a strained layer in VASP, 2 runs (4 to 32 atoms): 31 to 4,022 s each on 16 vCPUs (AMD EPYC, Intel Xeon).", "r²SCAN levels of a strained layer, without and with spin–orbit coupling, in VASP, 2 runs (4 to 32 atoms): 21 to 1,159 s each on 16 vCPUs (AMD EPYC, Intel Xeon).", "r²SCAN relaxation of the superlattice in VASP (128 atoms): 810 s on 60 vCPUs (AMD EPYC)."]}